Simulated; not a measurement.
{"formula": "ThSiTe", "space_group": "I4/mmm", "property": "Bader charges", "method": {"name": "r²SCAN+rVV10, with Bader's analysis of the density", "program": "our DFT code", "known_error": "In our tests on over 100 crystals, our DFT code's and VASP's mean charges of an element differed by 0.01 e in the median, and by about 0.3 e at most, in perchlorates, where our DFT code's match a calculation with all the electrons."}, "notes": ["A Bader charge is not an oxidation state: in a salt it's usually smaller, and in an alloy it also counts how the atoms share the space.", "Our own script averages the atoms' charges, and gives any maximum of the density on a bond between two like atoms of a non-metal or metalloid to those atoms.", "Electrons between the atoms, as in an electride, count as an atom's unless the density has a maximum there.", "The values leave out spin–orbit coupling.", "The remaining notes are on the crystal's structure and ground state.", "A real form can lie above another if it is made at high pressure or temperature. DFT can also misrank two forms, as r²SCAN puts rutile above anatase, and hcp Co above bcc."], "caution": "The crystal's structure or ground state is in some doubt; see the notes after the results.", "structure": {"cell": {"a": 4.155, "c": 18.462}, "sites": [["Th", "4e", 0, 0, 0.1206], ["Si", "4c", 0, 0.5, 0], ["Te", "4e", 0, 0, 0.3109]], "relaxed_in": "r²SCAN+rVV10", "starting_structure": "a calculated one from the Materials Project"}, "values": {"mean_charges_e": {"Th": 1.81, "Si": -0.79, "Te": -1.02}, "mean_basin_volumes_Å3": {"Th": 22.4, "Si": 23.7, "Te": 33.6}}, "ground_state": {"method": "r²SCAN+rVV10", "program": "our DFT code", "energy_above_hull_meV_per_atom": 30, "magnetic_order": "none"}, "notes_on_the_results": {"notes": ["The remaining notes are on the crystal's structure and ground state.", "The crystal lies 30 meV per atom above another structure of this formula, one from our own calculations in space group Imm2."]}, "run_times": {"this_property": ["Our DFT code, r²SCAN+rVV10 single point with Bader charges (6 atoms, 576 k-points): 18 s on 4 vCPUs (AMD EPYC)."]}}